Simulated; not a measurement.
{"formula": "TiV2O7", "space_group": "Pa-3", "property": "large polarons", "method": {"name": "r²SCAN, by Fröhlich's model and Feynman's solution of it, from the band masses, the Born charges and the vibrations at Γ", "program": "dft", "known_error": "In our tests on six simple semiconductors and halides, the electrons' coupling lay within 20% of the value that follows from measurements in five (listed by Devreese, arXiv:cond-mat/0004497) and was half of it in CuCl (whose measured phonon we took from memory), and holes, edges of d or f bands and compounds of Pb, Bi or Po weren't tested."}, "notes": ["Masses are in electron masses, at the polar phonons' energy from each band edge, and α is the Fröhlich coupling. The model leaves out short-range forces, which can trap a carrier whatever its α.", "Here k is in the reciprocal vectors of the cell that is given.", "The remaining notes are on the crystal's structure and ground state.", "In our tests on thirteen oxides of pentavalent V, the gap in r²SCAN was from 13% narrower than the measured one to 30% wider, and more often wider."], "structure": {"cell": {"a": 8.566}, "sites": [["Ti", "4a", 0, 0, 0], ["V", "8c", 0.3812, 0.3812, 0.3812], ["O", "4b", 0.5, 0.5, 0.5], ["O", "24d", 0.0643, 0.6933, 0.4013]], "relaxed_in": "r²SCAN", "starting_structure": "a calculated one from the Materials Project"}, "values": {"electron_frohlich_coupling": 2.26, "electron_polaron_binding_meV": 196, "electron_polaron_mass_m_e": 1.5, "hole_frohlich_coupling": null, "hole_polaron_binding_meV": null, "hole_polaron_mass_m_e": null, "mean_longitudinal_polar_phonon_meV": 84}, "ground_state": {"method": "r²SCAN", "program": "dft", "energy_above_hull_meV_per_atom": 0, "magnetic_order": "none"}, "notes_on_the_results": {"notes": ["ε∞ is 4.86 and ε₀ is 44.6, and 1/ε∞ − 1/ε₀, as a mean over directions, is 0.183. The longitudinal polar modes that screen most lie between 45 and 128 meV.", "Electrons, at Γ: the conductivity mass is 0.94, and α uses ⟨√m⟩² = 0.87, over 3 bands. Summed over the polar modes, α is 2.26, and with a mean phonon of 84 meV the length √(ħ/2mω) is 7.2 Å. The polaron is bound by 196 meV, and its mass is 1.5. The bands' mixing, which is left out, would make the polaron heavier.", "Holes, at a point near k = (0.27, 0, 0): by our interpolation, one of their bands is flat, or curves the other way, in some direction, so no mass is given, and the model isn't applied.", "Each band within 0.12 eV of an edge is calculated out to 0.4 Å⁻¹ from it, and interpolated smoothly between the calculated directions. The conductivity mass is from the carriers' mean squared speed in those bands, by Boltzmann's weights. Their kT is set to two fifths of the phonons' energy, so that a parabolic band's current would be carried at that energy.", "For the coupling and the range of masses, a band is taken as a parabola in each direction, which understates α and the polaron's mass where it flattens further out. Where it doesn't reach the phonons' energy, the parabola is fitted where it comes nearest to that, and is rough. In the coupling, a split-off band counts by its Boltzmann factor at 300 K, or is left out if it's over 0.04 eV away and flat in some direction. A polaron's mass is the conductivity mass times the factor that Feynman's whole solution gives for the ellipsoid that best fits its band."]}, "run_times": {"this_property": ["r²SCAN DFPT Γ-point phonons, permittivity and Born charges with their ground state (40 atoms, 32 k-points, further k-points of its own for the field's response): 5.6 min on 16 vCPUs (Intel Xeon).", "r²SCAN single point with band energies (40 atoms, 3×3×3 k-mesh, bands at 56 k-points): 3 s on one H100 GPU.", "r²SCAN single point with band energies, 2 runs (40 atoms, 3×3×3 k-mesh): 37 s (bands at 99 k-points) and 1.9 min (bands at 169 k-points) on 16 vCPUs.", "r²SCAN single point with band energies (40 atoms, 3×3×3 k-mesh, bands at 1 k-point): 38 s on 4 vCPUs (AMD EPYC 7R43).", "Together these used 2.2 vCPU-hours and 3 s of an H100."]}}